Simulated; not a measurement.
{"formula": "Ba2Rh4InSn3", "space_group": "P-4m2", "property": "optical response and colour of a metal", "method": {"name": "r²SCAN", "program": "dft", "known_error": "In our tests on 21 metals, its reflectance near 633 nm missed the measured one by 4 percentage points in the median, but by 19 to 28 in copper, TiN and AuAl₂, and in an earlier test by 38 in VN."}, "notes": ["The spectrum is that of independent particles, without local fields or spin–orbit coupling. The free electrons' damping isn't calculated, but taken as 0.1 eV. The transitions between bands are smeared by 0.1 eV, and their lifetimes, which would smooth peaks and dips, are left out.", "A reflectance is a flat surface's at normal incidence, and the colour is that of its mirror reflection in daylight. They and ε are means over polarisations. The film is free-standing and has that mean ε, and the sunlight is AM1.5G. The sphere is far smaller than the wavelength, and a value for a range is a mean over photon energy. The dip is the lowest clear local minimum from 390 to 750 nm, and its place is only rough.", "The lowest plasmon is taken as the first energy at which ε₁ rises through zero with an ε₂ under 2, or under 5 if that zero is sharp. The strongest peak of energy loss can lie far higher. Over 8 eV ε₁ often grazes zero, so the plasmon can be many eV wide, and another zero could have counted. Its energy hasn't been tested against measurement."], "values": {"unscreened_plasma_energy_of_free_electrons_eV": 3.52, "least_unscreened_plasma_energy_over_polarisations_eV": 2.72, "polarisation_of_plasmon_and_onset": "across c", "lowest_plasmon_eV": 11.46, "interband_onset_eV": null, "reflectance_percent": {"450 nm": 51, "550 nm": 59, "633 nm": 53, "650 nm": 53}, "permittivity_at_633_nm": {"ε1": -2.1, "ε2": 17}, "dip_in_reflectance": {"wavelength_nm": 660, "reflectance_percent": 52}, "interband_ε2": {"0.5 eV": 70, "0.75 eV": 51, "1 eV": 38, "1.25 eV": 25, "1.5 eV": 17, "2 eV": 17, "3 eV": 6.7, "5 eV": 5.1}, "plasmonic_quality_−ε1/ε2_at_633_nm": 0.12, "colour_CIELAB": {"L*": 80, "a*": -5, "b*": 6, "C*": 8}, "sunlight_absorbed_by_an_opaque_piece_percent": 40, "daylight_through_a_10_nm_film_percent": 29, "width_of_hyperbolic_range_eV": 0.0, "absorption_of_a_small_sphere_in_water_um2_per_um3": {"400 to 700 nm": 26, "700 to 1350 nm": 6.4}, "mean_interband_ε2_from_800_to_2500_nm": 38}, "structure": {"cell": {"a": 4.609, "c": 10.967}, "sites": [["Ba", "2g", 0, 0.5, 0.2459], ["Rh", "1a", 0, 0, 0], ["Rh", "1b", 0.5, 0.5, 0], ["Rh", "2g", 0, 0.5, 0.6299], ["In", "1c", 0.5, 0.5, 0.5], ["Sn", "1d", 0, 0, 0.5], ["Sn", "2g", 0, 0.5, 0.8787]], "relaxed_in": "r²SCAN", "starting_structure": "a calculated one from the Alexandria database"}, "ground_state": {"method": "r²SCAN", "program": "dft", "energy_above_hull_meV_per_atom": 12, "magnetic_order": "none"}, "notes_on_the_results": {"notes": ["The free electrons' plasma energy is 3.52 eV (3.9 across c and 2.7 along c). The plasmon is given for light polarised across c, where the crystal conducts best. That polarisation's ε₁ first rises through zero at 4.15 eV, but with an ε₂ of 4.6 that is too damped to count as a plasmon. With such a loss a zero counts only if its width is under a fifth of its energy, and this one's width is 3.52 eV. The lowest zero that is sharp, or has little loss, is the plasmon at 11.46 eV.", "For light polarised across c, the ε₂ of the transitions between bands is already over 1 at 0.3 eV, the lowest energy that is looked at, so no onset is given. A clear window, in which it stays under 1 just above the plasmon, is looked for only where the plasmon lies under 5 eV.", "At 633 nm, depending on the polarisation, it reflects 55% across c and 51% along c, a contrast of 4 points.", "The absorption of a small sphere of it in water has no strong, clear peak between 0.5 and 5 eV, but rises to 56 μm² per μm³ by 5 eV. The sphere's plasmon needs ε₁ near −3.5 and a small ε₂.", "From 3.12 eV to 4.14 eV, ε₁ is negative for one polarisation and positive for another, and that is the widest of several such stretches. But to count as hyperbolic it has to be larger in size than ε₂ in both, and no such range is 0.05 eV wide. Within that stretch it comes nearest at 3.32 eV, where ε is −1.8 + 5.9i across c and 1.7 + 5.4i along c."]}, "run_times": {"this_property": ["r²SCAN single point with independent-particle optics (10 atoms, 256 k-points, 128-point k-mesh for the optics, 172 bands, k·p interpolation between the k-points): 2.9 min on 4 vCPUs (AMD EPYC)."]}}